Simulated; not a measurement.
{"material": "Fm-3m LaBi(100) on P-6m2 WN(10-10)", "family": "joints between two conductors", "design": {"substrate": "WN", "film": "LaBi", "fit": 1}, "method": "One abrupt interface between two stoichiometric slabs in vacuum, at 0 K, with the film strained to the substrate. Indices are on the axes of each space group's standard setting. Each crystal was relaxed beforehand in r²SCAN+rVV10 in VASP. The learned potential PET-MAD ranked its faces and endings, and with D3 chose the arrangement, and but for magnetic metals and some other magnets set the film's thinning and inner displacements and each slab's far face, which DFT holds as they are. r²SCAN+rVV10 in our DFT code (PAW, 480 eV, dipole correction) relaxed up to 6 Å on each side of the interface, and the same atoms of each slab alone, for up to three pairs of endings. The values are those of the pair with the highest work of separation less the cost of its two cuts, which is the potential's less what the bare slabs gain in DFT.", "check_against_measurements": {"summary": "The works were compared with published values for 30 pairs. The 6 pairs of solid elements, whose values rest on estimated surface energies, were 0.27 J/m² off (root mean square), but the 24 of a metal on a carbide, nitride or boride, mostly measured as liquid drops and then raised by 28% (the median by which the solid metals' calculated surface energies exceed their liquids' measured surface tensions), were 1.3 J/m² too high on average, and their differences hardly beat predicting none (1.15 against 1.26 J/m²). The work functions of 41 faces, nearly all of elements, were 0.31 eV off, and 0.11 eV too low on average. Works between other compounds, and the distance, are unchecked. About a fifth of the library was added after this comparison: most of its magnets, ordered alloys and semimetals, every crystal of over 24 atoms, and those with Pr, Nd or a noble gas.", "properties": {"work of separation": {"bar": "missed, with an error in a change of 1.18 J/m², against a bar of 0.45 and 1.44 for predicting no change", "least_change_taken_as_resolved": "1.45 J/m²"}, "contact potential": {"bar": "missed, with an error in a change of 0.41 eV, against a bar of 0.30 and 0.82 for predicting no change", "least_change_taken_as_resolved": "0.45 eV"}}}, "warnings": ["Nothing tests how far the two crystals would react in time, or whether this interface could be grown. Other faces, endings or oxygen contents can give very different values."], "caution": "Some of these results are doubtful; see the notes after them.", "substrate": {"formula": "WN", "space_group": "P-6m2", "lattice_lengths_A": [2.845, 2.845, 2.888], "face": "(10-10)", "cells_in_the_ending": 1, "outer_planes_before_relaxing": "N, W at 0.8 Å, N at 2.5 Å", "on_the_relaxed_bare_face": "each element's outermost atom lies at a depth of 0.0 Å for N and 0.7 Å for W", "bare_work_function_eV": 5.08}, "film": {"formula": "LaBi", "space_group": "Fm-3m", "lattice_lengths_A": [6.63, 6.63, 6.63], "face": "(100)", "cells_in_the_ending": 1, "outer_planes_before_relaxing": "LaBi, LaBi at 3.3 Å", "on_the_relaxed_bare_face": "each element's outermost atom lies at a depth of 0.0 Å for Bi and 0.2 Å for La", "note": "The lattice lengths are the unstrained crystal's, and the bare levels the strained film's.", "bare_work_function_eV": 3.76}, "fit": "2 cells of LaBi(100) on 5 of WN(10-10), with [010] along [2-423], in 41.1 Å² and 66 atoms; the film is strained by −2.6% and −4.0% in the plane and +0.4% along its normal", "values": {"work_of_separation_J_per_m2": 1.15, "shortest_distance_across_A": 2.63, "contact_potential_eV": -1.32}, "standard_errors": {}, "definitions": {"work_of_separation_J_per_m2": "The energy to part the interface into two relaxed slabs, with the film still strained.", "shortest_distance_across_A": "The shortest distance between an atom of the substrate and one of the film.", "contact_potential_eV": "The film's work function less the substrate's, on the bare faces that join."}, "search": ["the learned potential PET-MAD, with D3's dispersion, relaxed 32 placings, and has a work of separation of 1.17 J/m² for this one", "WN ends, before relaxing and in one cell of its face, in N, W at 0.8 Å, N at 2.5 Å", "LaBi ends, before relaxing and in one cell of its face, in LaBi, LaBi at 3.3 Å"], "other_endings": [], "bonding": "shortest distance across 2.63 Å (La–N, the film's atom first); contacts within 1.17 times their covalent radii and 0.7 Å of both atoms' shortest: La–N 9.7 per nm² at 2.63–2.65 Å, Bi–W 2.4 per nm² at 3.27 Å", "structure": {"cell_A": [[-5.69, 2.888, 0.0], [-2.845, -5.776, 0.0], [0.0, 0.0, 38.4]], "symbols": "W N W N W N W N W N W N W N W N W N W N W N W N W N W N W N W N W N W N W N W N W N W N W N W N W N La Bi La Bi La Bi La Bi La Bi La Bi La Bi La Bi", "substrate_atoms": 50, "positions_from_the_learned_potential_A": [[-5.69, -2.89, 7.61], [-4.27, -1.45, 8.32], [-4.27, -2.89, 9.98], [-2.85, -1.44, 10.82], [-5.69, -2.89, 12.46], [-4.27, -1.44, 13.28], [-4.27, -2.88, 14.91], [-2.85, -1.44, 15.7], [-5.67, -2.89, 17.33], [-4.21, -1.47, 18.11], [-5.69, -0.0, 7.61], [-4.27, 1.44, 8.32], [-4.27, -0.0, 9.98], [-5.69, -4.33, 10.82], [-5.69, -0.0, 12.46], [-4.27, 1.44, 13.28], [-4.28, 0.0, 14.95], [-5.69, -4.32, 15.68], [-5.69, -0.01, 17.49], [-4.25, 1.5, 18.11], [-2.84, -2.89, 7.61], [-1.42, -1.45, 8.32], [-1.42, -2.89, 9.98], [-5.69, 1.45, 10.82], [-2.84, -2.89, 12.46], [-1.42, -1.44, 13.28], [-7.11, -0.0, 14.94], [-5.69, 1.43, 15.74], [-2.84, -2.91, 17.33], [-1.48, -1.43, 18.11], [-2.84, -0.0, 7.61], [-4.27, -4.33, 8.32], [-1.42, -0.0, 9.98], [-2.85, -4.33, 10.82], [-2.84, 0.0, 12.46], [-4.27, -4.33, 13.28], [-1.43, -0.0, 14.91], [-2.84, -4.34, 15.68], [-2.85, 0.01, 17.33], [-4.27, -4.34, 18.02], [-5.69, 2.89, 7.61], [-7.11, -1.45, 8.32], [-7.11, -2.89, 9.98], [-5.69, -1.44, 10.82], [-8.53, -2.89, 12.46], [-7.11, -1.44, 13.28], [-7.12, -2.89, 14.91], [-5.69, -1.42, 15.74], [-0.01, -0.01, 17.33], [-7.13, -1.51, 18.11], [-5.69, -0.0, 30.65], [-2.84, -1.45, 30.79], [-7.11, -2.9, 27.46], [-5.69, -0.01, 27.43], [-5.69, -0.0, 24.1], [-7.11, -2.9, 24.11], [-7.12, -2.89, 20.42], [-5.7, -0.01, 20.94], [-4.27, -4.34, 30.65], [-7.11, -2.89, 30.79], [-2.84, -1.45, 27.46], [-4.27, -4.34, 27.43], [-4.27, -4.34, 24.18], [-2.85, -1.45, 24.11], [-2.85, -1.45, 20.44], [-4.28, -4.33, 21.0]], "relaxed_positions_A": [[-5.69, -2.89, 7.61], [-4.27, -1.45, 8.32], [-4.27, -2.89, 9.98], [-2.85, -1.44, 10.82], [-5.69, -2.89, 12.46], [-4.27, -1.44, 13.28], [-4.26, -2.88, 14.91], [-2.85, -1.44, 15.69], [-5.68, -2.89, 17.33], [-4.2, -1.47, 18.15], [-5.69, -0.0, 7.61], [-4.27, 1.44, 8.32], [-4.27, -0.0, 9.98], [-5.69, -4.33, 10.82], [-5.69, 0.0, 12.46], [-4.27, 1.44, 13.28], [-4.27, 0.0, 14.96], [-5.7, -4.31, 15.67], [-5.69, 0.0, 17.54], [-4.27, 1.53, 18.14], [-2.84, -2.89, 7.61], [-1.42, -1.45, 8.32], [-1.42, -2.89, 9.98], [-5.69, 1.45, 10.82], [-2.84, -2.89, 12.46], [-1.42, -1.44, 13.28], [-7.11, -0.0, 14.96], [-5.7, 1.41, 15.75], [-2.84, -2.9, 17.35], [-1.5, -1.42, 18.15], [-2.84, -0.0, 7.61], [-4.27, -4.33, 8.32], [-1.42, -0.0, 9.98], [-2.85, -4.33, 10.82], [-2.84, 0.0, 12.46], [-4.27, -4.33, 13.28], [-1.43, -0.0, 14.91], [-2.84, -4.35, 15.67], [-2.85, 0.01, 17.35], [-4.27, -4.33, 18.03], [-5.69, 2.89, 7.61], [-7.11, -1.45, 8.32], [-7.11, -2.89, 9.98], [-5.69, -1.44, 10.82], [-8.53, -2.89, 12.46], [-7.11, -1.44, 13.28], [-7.11, -2.89, 14.92], [-5.68, -1.41, 15.75], [-0.01, 0.0, 17.33], [-7.11, -1.53, 18.14], [-5.69, -0.0, 30.63], [-2.84, -1.45, 30.76], [-7.11, -2.89, 27.44], [-5.69, -0.01, 27.4], [-5.69, -0.0, 24.07], [-7.11, -2.89, 24.06], [-7.12, -2.89, 20.41], [-5.69, -0.0, 20.82], [-4.27, -4.33, 30.63], [-7.11, -2.89, 30.76], [-2.85, -1.45, 27.44], [-4.27, -4.34, 27.4], [-4.27, -4.34, 24.15], [-2.85, -1.45, 24.06], [-2.85, -1.45, 20.41], [-4.27, -4.33, 20.95]], "largest_force_eV_per_A": 0.02}, "notes_on_the_results": {"warnings": ["LaBi has few states at its Fermi level, which its faces, strain or doping can therefore move, and it's calculated without spin–orbit coupling."]}, "run_times": ["structure search with the learned potential PET-MAD and D3 (66 atoms): 108 s on 16 vCPUs (AMD EPYC).", "r²SCAN+rVV10 relaxation of a slab in our DFT code, 3 runs (16 to 66 atoms): 23 to 211 s each on 16 vCPUs (AMD EPYC, Intel Xeon).", "r²SCAN+rVV10 single point of a slab in our DFT code (66 atoms): 102 s on 60 vCPUs (Intel Xeon).", "r²SCAN+rVV10 single point of a slab in our DFT code, 2 runs (16 to 50 atoms): 81 to 155 s each on 16 vCPUs (Intel Xeon)."]}